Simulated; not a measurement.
{"formula": "ZrCo", "space_group": "Pm-3m", "property": "relaxed structure and ground state", "method": {"name": "PBE", "program": "VASP 6.6.1", "in_general": "The crystal is relaxed with density functional theory in VASP, a plane-wave PAW code, using PBE, a GGA functional, with spin. DFT starts from a learned potential's guess (PET-MAD or PET-OMat) where that lies near the starting structure, and from the starting structure too where the guess goes far. A few collinear magnetic orders are tried wherever a moment survives, and the relaxation keeps the starting symmetry unless such an order lowers it. All this is at 0 K, for perfectly ordered crystals, without zero-point energy, spin–orbit coupling, a Hubbard U or long-range dispersion forces. VASP gives the energies, forces and stresses, and our own optimiser moves the atoms and the cell, with the stress corrected for the finite cutoff."}, "structure": {"cell": {"a": 3.195}, "sites": [["Zr", "1a", 0, 0, 0], ["Co", "1b", 0.5, 0.5, 0.5]], "relaxed_in": "PBE", "starting_structure": "a measured one from the Crystallography Open Database", "before_relaxation": {"space_group": "Pm-3m", "cell": {"a": 3.194}, "sites": [["Zr", "1a", 0, 0, 0], ["Co", "1b", 0.5, 0.5, 0.5]]}}, "values": {"volume_Å3_per_atom": 16.31, "density_g_per_cm3": 7.64, "formation_energy_eV_per_atom": -0.311, "band_gap_eV": 0.0, "magnetic_order": "antiferromagnetic", "net_spin_moment_μB_per_formula_unit": 0.0, "largest_atomic_spin_moment_μB": 1.03}, "measured": ["Measured at an unlisted temperature: a = 3.194 Å (Vestnik Moskovskogo Universiteta, Khimiya 23, 35, 1968; COD 1524036). The relaxed volume is 0.1% larger."], "notes_on_the_results": {"notes": ["Relaxed ZrCo: space group Pm-3m, 2 atoms in the primitive cell, 16.31 Å³ per atom, 7.64 g/cm³", "Neighbours: Zr has 8 Co at 2.77 Å and 6 Zr at 3.20 Å. Co has 8 Zr at 2.77 Å and 6 Co at 3.20 Å.", "Formation energy: −0.311 eV per atom, from hcp Zr (space group P6_3/mmc) and ferromagnetic hcp Co (space group P6_3/mmc).", "Magnetism: undecided, since the lowest states are too close to rank with confidence. One has a net moment of 0.9 μB per formula unit, and the results here are for another, which is antiferromagnetic, with no net moment. Spins are opposed in 1/6 of the Co–Co pairs at 3.20 Å and in 1/3 at 4.52 Å. The spins form (100) layers 3.2 Å apart, two up and two down. The moments within atomic spheres, whose radii are about 0.4 of each atom's shortest bond and so grow with it, are Zr ±0.08 and 0.00; Co ±1.03 μB.", "This is the lowest state found from six collinear starts. On the structure relaxed from parallel spins, rougher runs with fewer k-points give the states these energies in meV per Co, by the share of Co–Co pairs that are opposed: parallel, 0; this order (1/6 at 3.20 Å), +4.8; all at 3.20 Å (0.8 μB on Co), +16.0; 1/3 at 3.20 Å, +24. With each relaxed and with the full k-points, this state lies 1.6 meV per Co below parallel spins. The list leaves out further states, from +27 up.", "This order strains the crystal by up to 1.7% and shifts atoms by up to 0.01 Å, which is averaged out in the structure above.", "Band gap (PBE): none, so it is a metal. The density of states at the Fermi level, averaged over about 0.1 eV, is 0.62 per eV per atom."]}, "run_times": {"this_calculation": ["The learned potential PET-OMat, first guess at the structure, which DFT may not use (2 atoms): 5 s on 4 vCPUs (AMD EPYC).", "VASP, PBE single point, 20 runs: from 9 s (2 atoms, 12×12×12 k-mesh, light settings) to 4.3 min (8 atoms, 864 k-points, spin-polarised) on 16 vCPUs, summing to 19 min.", "The learned potential PET-OMat, finite-difference Hessian to precondition DFT's relaxation, 15 runs: from 4 s (2 atoms) to 8 s (8 atoms) on 4 vCPUs, summing to 75 s.", "VASP, PBE relaxation, 16 runs: from 23 s (2 atoms, 3,456 k-points, 2 steps) to 6.4 min (8 atoms, 864 k-points, spin-polarised, 3 steps) on 16 vCPUs, summing to 42 min.", "VASP, PBE single point with band energies (8 atoms, 864 k-points, bands at 111 k-points, spin-polarised): 7.2 min on 16 vCPUs (Intel Xeon).", "Together these used 18 vCPU-hours."]}}